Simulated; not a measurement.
{"what": "The passage of one Se atom through monolayer h-BN with a six-atom hole (one ring) whose 6 rim atoms each carry one H.", "series": ["Non-metal atoms through monolayer h-BN with a six-atom hole (one ring) whose 6 rim atoms each carry one H (the atom changes)", "Se atoms through openings in monolayer h-BN (the opening changes)", "Se atoms through sheets with a six-atom hole (one ring) whose 6 rim atoms each carry one H (the sheet changes)"], "method": "Plane-wave PAW DFT in VASP 6.6.1, with Gaussian smearing of 0.01 eV, and a correction of the energy for the cell's dipole. Structures, and every value that names no other method, are from r²SCAN+rVV10 on Γ alone, at its own lattice constant. Structures, paths and vibrations are on quicker settings (450 eV, coarser grids and softer datasets), and the values under energies are single points at 500 eV. At each minimum and top the next lower total moment was tried too. So was the next higher, if the free guest and the empty sheet have that much, if moments were opposed, or if the gap for turning a spin was under 1.2 eV. Where a low-lying state had two or more unpaired electrons on separate atoms, one start with those opposed was tried as well. The values of HSE06+D3(BJ), rev-vdW-DF2, RPBE+D3(0) are single points at those structures, from r²SCAN+rVV10's lowest spin state and any of another total within 0.4 eV, and not their own minima or saddles. D3 is added by the library dftd3, with no three-body term. The periodic cell is neutral, with one guest, and the sheet free-standing, with no substrate or field. Spin is collinear, with no spin–orbit coupling. Energies are static, with no zero-point or thermal terms, except where they say so.", "search": "The learned potential PET-MAD-S 1.6 proposed the structures: it dropped the atom on up to ten spots of each face (or of one, where they're alike) and put it at 16 random places in the sheet, all within 3.5 Å of the defect's middle, and relaxed 1 way through, of which 1 had its minima relaxed in DFT. The minima and tops given here were then relaxed in r²SCAN+rVV10, with every atom free and the cell fixed, by our own optimiser. A hop's images were roughly relaxed across it, each with a spring to its proposed place, and its saddle was then converged with no spring. A saddle's order was tested only in the guest's own vibrations. The atom was also dropped into the widest channel in r²SCAN+rVV10 itself, and straight over the potential's best landing if that lay within the sheet and no other drop had reached it. The path is the lowest over all those hops, which may be joined through copies by symmetry. Hops that looked far lower than the highest weren't climbed. No path was tried on which the atom stays behind in place of one of the sheet's, or carries one away, so a lower route may exist.", "lab_check": "This kind missed its only measured barrier: r²SCAN+rVV10 gives 4.2 eV for H through flat graphene, four times the 1.0 eV that one lab infers for it (Sun et al., arXiv:1912.09220), perhaps of another process. H's binding to graphene is within 3% of a value inferred from its lifetime on graphite, and Si's bond in graphene's vacancy within 4% of its imaged length. Six of seven observed sites or moments are right. The exception is H on h-BN, which is seen on B in a thin film, and here rests unbonded. Nothing is checked for the chalcogenides, or for a barrier at a defect.", "known_errors": "The search can miss a lower path or minimum. Two random cases that were searched again, harder and from another seed, gave the same within 1 meV, which is too few to say how often. The cell's size is still untested for atoms. The other functionals are at the main one's lattice constant, so part of their spread is strain. In graphene and h-BN, RPBE gains about 0.8 eV for each Å by which the sheet's bonds lengthen in all, which can be most of a low barrier, and rev-vdW-DF2 a third of that. ", "definitions": "A minimum counts if the guest has pulled none of the sheet's atoms from its place and lies within 4.3 Å of the defect's axis, or else only where no other was found. A landing is the lowest such one that an atom dropped from that side relaxed into, which can lie within the sheet, or any lower one on the paths at over 0.5 Å from the middle on that side, if the way from there has the same top. A barrier is the path's top over that landing, so it leaves out the energy to get away again afterwards. The binding energy is the free atom's and the empty sheet's, less that of the deepest minimum that counts, which needn't lie on the path. A height is over the sheet's middle plane, as that lies about the atom. ", "empty_sheet": {"cell": "B33N33H6", "lattice_constant_A": 2.498, "faces_are_alike": true, "widest_straight_channel_radius_to_the_nuclei_A": 1.72, "buckling_A": 0.01, "cell_moment_muB": 0, "gap_between_the_cells_levels_at_Γ_eV": {"r²SCAN+rVV10": 4.93, "HSE06+D3(BJ)": 5.62}, "about": "It was relaxed from the lowest form that an earlier search, in our DFT code, had found from starts near the plain cut. One whose atoms have hopped to other sites could be lower.", "largest_move_as_the_opening_relaxed_A": 0.17}, "free_atom_moment_muB": {"r²SCAN+rVV10": 2.0, "HSE06+D3(BJ)": 2.0, "rev-vdW-DF2": 2.0, "RPBE+D3(0)": 2.0}, "outcome": "There is no barrier to give, as no path gave a reliable top. The roughly relaxed images of a path with no reliable top rise to about 0.9 eV over the upper landing, in r²SCAN+rVV10 on the quicker settings, though they may have skipped a higher point, or lie over a lower way.", "energies": {"binding_energy_eV": {"r²SCAN+rVV10": 0.68, "HSE06+D3(BJ)": 0.7, "rev-vdW-DF2": 0.89, "RPBE+D3(0)": 0.65}, "deepest_minimum_over_an_adatom_on_the_perfect_sheet_eV": {"r²SCAN+rVV10": -0.24, "HSE06+D3(BJ)": -0.22, "rev-vdW-DF2": -0.22, "RPBE+D3(0)": -0.24}}, "agreement": {"binding_energy": "The 4 functionals span 0.24 eV (35% of r²SCAN+rVV10's value), and agree on the sign."}, "landing_from_above": {"height_A": 2.09, "nearest_neighbours_A": {"N": [2.01]}, "moment_in_the_guest's_paw_sphere_muB": 0.0, "guest_bader_charge_e": -0.21, "largest_move_of_a_sheet_atom_A": 0.23, "cell_moment_muB": 0, "gap_between_the_cells_levels_at_Γ_eV": {"r²SCAN+rVV10": 2.94, "HSE06+D3(BJ)": 3.81}}, "lower_minimum_with_an_atom_of_the_sheet_out_of_its_place": {"under_the_deepest_that_counts_on_the_quicker_settings_eV": 1.83, "height_A": 1.74, "from_the_axis_A": 1.49, "nearest_neighbours_A": {"H": [1.47], "B": [2.0]}, "sheet_bonds_opened": ["B–H from 1.20 to 2.58 Å"]}, "path": {"about": "From above to below, in r²SCAN+rVV10 on the quicker settings. Energies count from the landing from above, and the images' include the smearing's entropy. Images are only roughly relaxed, on springs, and can lie a few per cent over a saddle. Of two humps in a hop that mirror each other only one was climbed.", "steps": [{"minimum_eV": 0.0, "height_A": 2.09, "nearest_neighbours_A": {"N": [2.01]}}, {"hop": "it gave no reliable top"}, {"minimum_eV": -0.02, "height_A": 1.8, "nearest_neighbours_A": {"H": [1.48], "N": [1.86]}}, {"hop": "climbed", "top_eV": 0.66, "images_height_A": [1.8, 1.56, 1.32, 1.14, 0.99, 0.59, 0.11, -0.36, -0.78], "images_eV": [-0.02, 0.03, 0.19, 0.54, 0.66, 0.64, 0.55, 0.52, 0.51], "images_cell_moment_muB": [0.0, 0.0, 0.0, 0.0, 0.0, 0.0, 0.0, 0.0, 0.0]}, {"minimum_eV": 0.51, "height_A": -0.78, "nearest_neighbours_A": {"H": [1.48], "N": [1.86]}}, {"hop": "climbed", "top_eV": 0.66, "images_height_A": [-0.78, -0.47, -0.15, 0.24, 0.64, 0.98, 1.26, 1.41, 1.6, 1.78, 1.75, 1.64, 1.41, 1.38, 1.37, 1.1, 0.78], "images_eV": [0.51, 0.51, 0.52, 0.56, 0.63, 0.66, 0.31, 0.12, 0.01, -0.02, 0.2, 0.24, -0.04, 0.12, 0.5, 0.52, 0.51], "images_cell_moment_muB": [0.0, 0.0, 0.0, 0.0, 0.0, 0.0, 0.0, 0.0, 0.0, 0.0, 0.0, 0.0, 0.0, 0.0, 0.0, 0.0, 0.0], "its_dips_relaxed": [{"minimum_eV": -0.02, "height_A": 1.79, "nearest_neighbours_A": {"H": [1.48], "N": [1.86]}}, {"minimum_eV": -0.07, "height_A": 1.53, "nearest_neighbours_A": {"H": [1.48], "N": [1.87]}}]}, {"minimum_eV": 0.51, "height_A": 0.78, "nearest_neighbours_A": {"H": [1.48], "N": [1.86]}}, {"hop": "a copy of another by symmetry", "top_eV": 0.66, "images_height_A": [0.78, 0.36, -0.11, -0.59, -0.99, -1.14, -1.32, -1.56, -1.8], "images_eV": [0.51, 0.52, 0.55, 0.64, 0.66, 0.54, 0.19, 0.03, -0.02], "images_cell_moment_muB": [0.0, 0.0, 0.0, 0.0, 0.0, 0.0, 0.0, 0.0, 0.0]}, {"minimum_eV": -0.02, "height_A": -1.8, "nearest_neighbours_A": {"H": [1.48], "N": [1.86]}}, {"hop": "it gave no reliable top"}, {"minimum_eV": 0.0, "height_A": -2.09, "nearest_neighbours_A": {"N": [2.01]}}], "crosses_this_far_from_the_axis_A": 1.0}, "structures": {"about": "Cartesian positions in Å, from r²SCAN+rVV10, of the guest and then of 24 of the sheet's atoms about its way.", "cell": [[14.99, 0.0, 0.0], [-7.495, 12.982, 0.0], [0.0, 0.0, 14.0]], "empty": ["B -1.25 3.61 0.00", "N 0.00 2.95 0.00", "N -1.25 5.06 0.00", "N 2.55 -1.47 0.00", "B 2.53 1.46 0.01", "N 3.75 0.73 0.00", "B 1.25 3.61 0.00", "N 2.51 2.88 0.00", "N 1.25 5.06 0.00", "B 3.75 -0.72 0.00", "B 3.75 3.61 0.00", "N -3.75 0.73 0.00", "B -3.75 -0.72 0.00", "N -2.55 -1.47 -0.01", "B -2.53 1.46 0.00", "B -3.75 3.61 0.00", "N -2.51 2.88 0.00", "B 0.00 -2.92 0.00", "H 0.00 -1.72 0.00", "H -1.68 -0.97 -0.01", "H -1.49 0.86 0.00", "H 0.00 1.94 0.00", "H 1.49 0.86 0.01", "H 1.68 -0.97 0.01"], "landing_from_above": ["Se 0.00 2.69 2.23", "B -1.29 3.63 0.13", "N 0.00 2.90 0.23", "N -1.25 5.05 0.06", "N 2.55 -1.47 0.00", "B 2.52 1.46 -0.06", "N 3.75 0.73 -0.06", "B 1.29 3.63 0.13", "N 2.51 2.89 -0.03", "N 1.25 5.05 0.06", "B 3.75 -0.73 -0.04", "B 3.76 3.61 -0.02", "N -3.75 0.73 -0.04", "B -3.75 -0.73 0.00", "N -2.55 -1.47 0.05", "B -2.52 1.46 -0.05", "B -3.76 3.61 -0.02", "N -2.51 2.89 -0.02", "B 0.00 -2.92 0.05", "H 0.00 -1.72 0.07", "H -1.68 -0.97 0.08", "H -1.48 0.87 -0.11", "H 0.00 1.95 -0.13", "H 1.48 0.87 -0.13", "H 1.68 -0.97 0.03"]}, "run_times": ["r²SCAN+rVV10 relaxations of the perfect sheet's unit in VASP, at eight lattice constants (2 atoms): 412 s on 8 vCPUs (AMD EPYC).", "r²SCAN+rVV10 relaxation in VASP, with any trials of other spin states, 11 runs (72 to 73 atoms): 176 to 10,555 s each on 16 vCPUs (AMD EPYC, Intel Xeon).", "a search for resting places and paths, by the learned potential PET-MAD-S 1.6 (73 atoms): 1,592 s on 8 vCPUs (AMD EPYC).", "r²SCAN+rVV10 relaxation of one image across its path, in VASP, 132 runs (73 atoms): 284 to 3,001 s each on 16 vCPUs (AMD EPYC, Intel Xeon).", "r²SCAN+rVV10 search for a saddle in VASP, which didn't settle, 8 runs (73 atoms): 987 to 4,108 s each on 16 vCPUs (AMD EPYC, Intel Xeon).", "r²SCAN+rVV10 search for a saddle in VASP, with the guest's vibrations and any trials of other spin states there, 2 runs (73 atoms): 1,336 to 1,577 s each on 16 vCPUs (AMD EPYC).", "single points in VASP, with any trials of other spin states, by r²SCAN+rVV10, rev-vdW-DF2, RPBE+D3(0), 2 runs (72 to 73 atoms): 350 to 953 s each on 16 vCPUs (AMD EPYC).", "single points in VASP, with any trials of other spin states, by r²SCAN+rVV10, HSE06+D3(BJ), 2 runs (72 to 73 atoms): 269 to 605 s each on 32 vCPUs (AMD EPYC).", "single points in VASP, with any trials of other spin states, by r²SCAN+rVV10, rev-vdW-DF2, RPBE+D3(0) (1 atoms): 380 s on 8 vCPUs (AMD EPYC).", "single points in VASP, with any trials of other spin states, by r²SCAN+rVV10, HSE06+D3(BJ) (1 atoms): 263 s on 8 vCPUs (AMD EPYC).", "single points in VASP, with any trials of other spin states, by r²SCAN+rVV10 (1 atoms): 141 s on 8 vCPUs (AMD EPYC)."]}